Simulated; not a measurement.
{"formula": "SrCaCo(PO4)2", "space_group": "P-1", "property": "relaxed structure and formation energy", "method": {"name": "r²SCAN+U (U = 2.3 eV on Co)", "program": "dft", "known_error": "On oxides and halides with a U in our tests, it missed measured formation enthalpies by 0.03 eV per atom and volumes by 1% on average. Its competing phases and elements may have used any of our builds. Put on one zero, their energies agreed within 0.13 meV per atom in nine of ten, but about one magnetic run in fifty ended in another state."}, "notes": ["A learned potential took the relaxation's first steps, and DFT finished it. No distortion of lower symmetry was looked for, except any that an order of spins or orbitals brings, so the crystal may be unstable against one.", "The hull is built from a list of measured and predicted phases of these elements, in the same method. Most of those were relaxed by a learned potential and then loosely by DFT, which in a few left the potential's cell as it was.", "The energies of the metals with a U, and of O₂, F₂ and Cl₂, each have a shift that is fitted to measured formation enthalpies.", "A label such as P1 counts that element's sites, in the structure's order.", "Its gap is called direct or indirect in the zone of the magnetic cell, which is twice as large as the crystal's primitive cell and folds its bands.", "In our tests on oxides, the gap in r²SCAN with a U missed measured ones by 0.5 eV on average, and was about as often too wide as too narrow.", "r²SCAN+U can choose the wrong magnetic order, or give one to a crystal that really has none."], "caution": "Some of these results are doubtful; see the notes after them.", "values": {"formation_energy_eV_per_atom": -2.828, "energy_above_hull_meV_per_atom": 18, "band_gap_eV": 3.62, "gap_is_direct": true, "least_direct_gap_eV": 3.62, "density_g_per_cm3": 3.81, "volume_Å3_per_atom": 12.61, "magnetic_order": "antiferromagnetic", "kind_of_order_is_decided_in_this_method": true, "net_moment_μB_per_formula_unit": 0.0, "dimensions_of_bonding": 3, "is_polar": false, "nearest_neighbours_Å": {"P–O": 1.52, "Co–O": 1.99, "Ca–O": 2.27, "Sr–O": 2.54}, "neighbours": {"Sr": "8 O at 2.54 to 2.95 Å [1 more O at 3.48 Å]", "Ca": "6 O at 2.27 to 2.41 Å", "Co": "6 O at 1.99 to 2.49 Å", "P1 and P2": "4 O at 1.52 to 1.57 Å", "O1": "1 P at 1.55 Å, 1 Co at 1.99 Å (P–O–Co 151°) and 1 Ca at 2.41 Å", "O2": "1 P at 1.53 Å, 1 Ca at 2.27 Å and 1 Sr at 2.54 Å", "O3": "1 P at 1.56 Å, 2 Co at 2.12 and 2.23 Å and 1 Sr at 2.95 Å", "O4": "1 P at 1.54 Å, 1 Co at 2.03 Å (P–O–Co 124°) and 1 Sr at 2.57 Å", "O5": "1 P at 1.52 Å and 2 Sr at 2.56 and 2.62 Å", "O6": "1 P at 1.55 Å, 1 Ca at 2.37 Å and 2 Sr at 2.58 and 2.75 Å", "O7": "1 P at 1.57 Å, 1 Co at 2.08 Å, 1 Ca at 2.31 Å and 1 Sr at 2.87 Å", "O8": "1 P at 1.55 Å, 2 Ca at 2.29 and 2.38 Å and 1 Co at 2.49 Å"}, "shortest_distances_of_other_pairs_Å": {"Co–Co": 3.18, "Sr–Co": 3.43, "Ca–Co": 3.46, "Ca–Ca": 3.56, "Sr–Ca": 3.69}, "lowest_mixture_of_other_formulas": [{"formula": "Ca3(PO4)2", "space_group": "R3", "share_of_atoms": 0.333, "formation_energy_eV_per_atom": -3.229, "structure_is_from": "the Materials Project"}, {"formula": "SrCo2(PO4)2", "space_group": "P-1", "share_of_atoms": 0.333, "formation_energy_eV_per_atom": -2.452, "structure_is_from": "the Materials Project"}, {"formula": "Sr2Co(PO4)2", "space_group": "P2_1/c", "share_of_atoms": 0.333, "formation_energy_eV_per_atom": -2.855, "structure_is_from": "the Materials Project"}], "energy_above_that_mixture_meV_per_atom": 18}, "structure": {"cell": {"a": 5.607, "b": 6.901, "c": 9.411, "alpha": 109.17, "beta": 101.04, "gamma": 99.08}, "sites": [["Sr", "2i", 0.24, 0.1914, 0.4391], ["Ca", "2i", 0.5066, 0.416, 0.1604], ["Co", "2i", 0.1361, 0.8477, 0.0629], ["P", "2i", 0.1088, 0.5816, 0.2785], ["P", "2i", 0.3354, 0.0374, 0.7993], ["O", "2i", 0.0681, 0.4126, 0.1134], ["O", "2i", 0.1184, 0.454, 0.6579], ["O", "2i", 0.122, 0.9683, 0.87], ["O", "2i", 0.1565, 0.8001, 0.2661], ["O", "2i", 0.2344, 0.9959, 0.6279], ["O", "2i", 0.3459, 0.554, 0.3778], ["O", "2i", 0.4592, 0.0884, 0.1807], ["O", "2i", 0.4687, 0.2719, 0.8986]], "relaxed_in": "r²SCAN+U (U = 2.3 eV on Co)", "before_relaxation": {"source": "a calculated one from the Materials Project", "space_group": "P-1", "cell": {"a": 5.721, "b": 6.946, "c": 9.51, "alpha": 109.5, "beta": 101.69, "gamma": 98.65}, "sites": [["Sr", "2i", 0.235, 0.1918, 0.4411], ["Ca", "2i", 0.4979, 0.4158, 0.1597], ["Co", "2i", 0.1449, 0.8509, 0.0618], ["P", "2i", 0.106, 0.5823, 0.2743], ["P", "2i", 0.3395, 0.0343, 0.799], ["O", "2i", 0.0731, 0.4094, 0.1109], ["O", "2i", 0.1216, 0.4521, 0.6663], ["O", "2i", 0.1356, 0.9674, 0.8735], ["O", "2i", 0.1524, 0.8004, 0.2609], ["O", "2i", 0.229, 0.9993, 0.6297], ["O", "2i", 0.3403, 0.5591, 0.3789], ["O", "2i", 0.4581, 0.0968, 0.1907], ["O", "2i", 0.482, 0.2678, 0.9017]]}}, "notes_on_the_results": {"notes": ["Through its 8 O, Sr shares a face with 1 Co, edges with 2 Sr, 2 Ca and 1 P, and corners with 1 Co and 6 P. Through its 6 O, Ca shares edges with 2 Sr, 1 Ca and 1 P, and corners with 4 Co and 4 P. Through its 6 O, Co shares a face with 1 Sr, edges with 1 Co and 1 P, and corners with 1 Sr, 4 Ca and 4 P. Through its 4 O, P1 shares an edge with 1 Ca, and corners with 4 Sr, 1 Ca and 2 Co. Through its 4 O, P2 shares edges with 1 Sr and 1 Co, and corners with 2 Sr, 3 Ca and 2 Co.", "The formation energy is relative to fcc Sr (ferromagnetic in r²SCAN, unlike the real metal; the moments lower that metal by about 8 meV per Sr atom), fcc Ca, Co's fitted energy, black P (measured enthalpies usually start from red P or else from white P, which lies higher) and O₂'s fitted energy.", "No other structure of this formula was found to lie lower.", "Occupations of the d shells' natural orbitals, out of 1 for each spin, with U = 2.3 eV on Co: Co, majority 1.00 × 4, 0.99 and minority 1.00, 0.99, 0.12, 0.08, 0.05.", "The electrons with a U may settle in several states, and this is the lowest that a search found in this cell."]}, "run_times": {"relaxation_and_ground_state": ["The learned potential PET-OMat, first guess at the structure, which DFT may not use (26 atoms): 11 s on 4 vCPUs (AMD EPYC).", "r²SCAN+U single point, 30 runs: from 10 s (26 atoms, 36 k-points, light settings) to 2.5 min (52 atoms, 80 k-points, spin-polarised) on 16 vCPUs (AMD EPYC), summing to 14 min.", "r²SCAN+U search for the lowest filling of the orbitals (26 atoms, 12 k-points, spin-polarised, light settings): 2.7 min on 4 vCPUs (AMD EPYC).", "r²SCAN+U search for the lowest filling of the orbitals (52 atoms, 8 k-points, spin-polarised, light settings): 34 s on 16 vCPUs (AMD EPYC).", "r²SCAN+U relaxation (26 atoms, 36 k-points, spin-polarised, 6 steps): 29 s on 16 vCPUs (AMD EPYC).", "r²SCAN+U single point with band energies, 2 runs (52 atoms, 80 k-points, spin-polarised): 1.9 min (bands at 44 k-points) and 2.5 min (bands at 77 k-points) on 16 vCPUs (AMD EPYC).", "Together these used 5.4 vCPU-hours."]}}